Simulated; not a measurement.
{"formula": "K3NbO(PO4)2", "space_group": "P2_1/c", "property": "Bader charges", "method": {"name": "r²SCAN, with Bader's analysis of the density", "program": "our DFT code", "known_error": "In our tests on over 100 crystals, our DFT code's and VASP's mean charges of an element differed by 0.01 e in the median, and by about 0.3 e at most, in perchlorates, where our DFT code's match a calculation with all the electrons."}, "notes": ["Sites are numbered by element in the order of the structure's list, and are given only where an element's atoms differ by 0.05 e or more.", "A Bader charge is not an oxidation state: in a salt it's usually smaller, and in an alloy it also counts how the atoms share the space.", "Our own script averages the atoms' charges, and gives any maximum of the density on a bond between two like atoms of a non-metal or metalloid to those atoms.", "The remaining notes are on the crystal's structure and ground state.", "In a wide-gap oxide of Ti, V, Nb, Ta, Mo or W, the gap in r²SCAN is typically 0 to 15% below the measured edge of absorption, by our tests."], "values": {"mean_charges_e": {"K": 0.88, "Nb": 2.89, "P": 3.86, "O": -1.47}, "charges_of_unlike_sites_e": {"O1": -1.49, "O2": -1.48, "O3": -1.05, "O4": -1.57, "O5": -1.56, "O6": -1.57, "O7": -1.57, "O8": -1.5, "O9": -1.47}, "mean_basin_volumes_Å3": {"K": 19.6, "Nb": 9.3, "P": 2.9, "O": 16.4}}, "structure": {"cell": {"a": 5.215, "b": 17.612, "c": 9.772, "beta": 89.98}, "sites": [["K", "4e", 0.2418, 0.1374, 0.0742], ["K", "4e", 0.2484, 0.0733, 0.4564], ["K", "4e", 0.2521, 0.7037, 0.0418], ["Nb", "4e", 0.2315, 0.5897, 0.6861], ["P", "4e", 0.2574, 0.2123, 0.7629], ["P", "4e", 0.2681, 0.5386, 0.3307], ["O", "4e", 0.0049, 0.18, 0.8314], ["O", "4e", 0.0718, 0.0261, 0.8611], ["O", "4e", 0.2198, 0.5804, 0.8641], ["O", "4e", 0.2245, 0.571, 0.1901], ["O", "4e", 0.2525, 0.5969, 0.4472], ["O", "4e", 0.252, 0.2009, 0.6103], ["O", "4e", 0.2917, 0.2069, 0.3096], ["O", "4e", 0.4604, 0.4989, 0.66], ["O", "4e", 0.4766, 0.162, 0.8299]], "relaxed_in": "r²SCAN", "starting_structure": "a calculated one from the Materials Project"}, "ground_state": {"method": "r²SCAN", "program": "our DFT code", "energy_above_hull_meV_per_atom": 0, "magnetic_order": "none"}, "run_times": {"this_property": ["Our DFT code, r²SCAN single point with Bader charges (60 atoms, 48 k-points): 71 s on 16 vCPUs (AMD EPYC)."]}}